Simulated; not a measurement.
{"formula": "Y3Mg3RhGa2", "space_group": "P-62m", "property": "electric field gradients and quadrupole couplings", "method": {"name": "r²SCAN", "program": "dft", "known_error": "In our tests on 74 crystals, 83 quadrupole couplings of various elements lay typically 10% from the measured ones, and within 25% four times in five, though small ones can be far off."}, "notes": ["The gradients are for atoms at rest. Vzz is the tensor's principal value of largest size. A coupling is the size of eQVzz/h, for the isotope's tabulated quadrupole moment Q (Stone, IAEA, INDC(NDS)-0833, 2021)."], "caution": "Some of these results are doubtful; see the notes after them.", "values": {"sites": {"Y": {"Vzz_1e21_V_per_m2": -4.33, "asymmetry": 0.77}, "Mg": {"Vzz_1e21_V_per_m2": -0.32, "asymmetry": 0.61, "isotope": "25Mg", "quadrupole_coupling_size_MHz": 1.56, "highest_NQR_line_MHz": 0.441}, "Rh": {"Vzz_1e21_V_per_m2": -1.16, "asymmetry": 0.0}, "Ga": {"Vzz_1e21_V_per_m2": -3.71, "asymmetry": 0.0, "Vzz_axis": "along c", "isotope": "69Ga", "quadrupole_coupling_size_MHz": 15.3, "highest_NQR_line_MHz": 7.66}}}, "structure": {"cell": {"a": 7.285, "c": 4.306}, "sites": [["Y", "3f", 0.4086, 0, 0], ["Mg", "3g", 0.7625, 0, 0.5], ["Rh", "1a", 0, 0, 0], ["Ga", "2d", "1/3", "2/3", 0.5]], "relaxed_in": "r²SCAN", "starting_structure": "a calculated one from the Open Quantum Materials Database"}, "ground_state": {"method": "r²SCAN", "program": "dft", "energy_above_hull_meV_per_atom": 26, "magnetic_order": "none"}, "notes_on_the_results": {"notes": ["By Löwdin's projections, Ga's p orbital along the axis of Vzz holds 1.03 electrons, and the two across it 1.04 each on average. These counts move charge from anions to cations, so they compare only between sites with like neighbours, and to about 0.03 electron. In our tests an imbalance of under 0.2 electron followed the gradient poorly.", "At Y, Mg and Rh, a coarser mesh of k-points may change the gradient by up to a quarter, or by 0.04 × 10²¹ V/m² where it is small."]}, "run_times": {"this_property": ["r²SCAN single point with electric field gradients (9 atoms, 2,299 k-points): 17 s on 16 vCPUs (AMD EPYC).", "r²SCAN single point with electric field gradients (9 atoms, 1,215 k-points): 33 s on 4 vCPUs (AMD EPYC).", "r²SCAN single point (9 atoms, 588 k-points): 28 s on 4 vCPUs (AMD EPYC).", "Together these used 8.6 vCPU-minutes."]}}